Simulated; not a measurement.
{"formula": "InAl2Sb3", "space_group": "Cc", "property": "spin–orbit splittings at the band edges", "method": {"name": "r²SCAN with spin–orbit coupling", "program": "dft", "known_error": "In our tests on 11 semiconductors with no atom heavier than tellurium, r²SCAN's split-off energies were typically 5% under the measured ones (in Carrier and Wei, arXiv:cond-mat/0403409), while its gaps are usually too narrow, and its spin splittings have had only one test against measurement (Sakano et al., arXiv:1205.3005)."}, "notes": ["The bands, and so the gap, were made self-consistent with spin–orbit coupling, with no atom moved.", "The remaining notes are on the crystal's structure and ground state.", "The gap in r²SCAN+rVV10 is typically 20 to 30% too narrow, by our tests.", "With spin–orbit coupling a gap in r²SCAN+rVV10 is usually too narrow, so it needn't be nearer the real one than the gap without."], "structure": {"cell": {"a": 7.675, "b": 13.308, "c": 7.675, "beta": 109.31}, "sites": [["In", "4a", 0, 0.0856, 0], ["Al", "4a", 0.0003, 0.253, 0.5006], ["Al", "4a", 0.0006, 0.4171, 1.0001], ["Sb", "4a", 0.1111, 0.4177, 0.3686], ["Sb", "4a", 0.1311, 0.2583, 0.8701], ["Sb", "4a", 0.1344, 0.0909, 0.3869]], "relaxed_in": "r²SCAN+rVV10", "starting_structure": "a calculated one from the Alexandria database"}, "values": {"r²SCAN_gap_without_the_coupling_eV": 1.35, "r²SCAN_gap_with_the_coupling_eV": 1.14, "valence_top_at": "Γ", "conduction_bottom_at": "Γ", "valence_split_off_energy_eV": 0.68, "valence_spin_splitting_meV": 0, "valence_spin_splitting_coefficient_α_eV_Å": "under 0.05", "conduction_spin_splitting_meV": 7, "conduction_spin_splitting_coefficient_α_eV_Å": 0.38}, "ground_state": {"method": "r²SCAN+rVV10", "program": "dft", "energy_above_hull_meV_per_atom": 1, "magnetic_order": "none"}, "notes_on_the_results": {"notes": ["Without the coupling, the valence edge at Γ has three levels within 10 meV. With it, the second pair of levels there lies 5.0 meV lower than the first, and the third 682 meV lower. That fits one threefold level which the crystal field has split, with a split-off energy of 679 meV, though the levels' orbitals weren't examined.", "Without the coupling, the conduction edge isn't a threefold level that lies clear of the other bands, so it gets no split-off energy.", "Spins at the valence edge: the band's two branches lie within 1 meV of each other. Near Γ they have no splitting that is linear in k, or one with a coefficient under 0.05 eV Å. The fit gives about 0.022, which is too small to be resolved here.", "Spins at the conduction edge: the band's two branches lie 7.5 meV apart. The edge lies 0.010 Å⁻¹ from Γ, where time reversal makes them meet, and under 1 meV lower than the band there. Near Γ they part by 2αk, with a linear coefficient α of 0.38 eV Å roughly across [1 0 3] and next to nothing along it. The spins circle round the point at right angles to k, in Rashba's pattern. Their component along any one axis makes up at most 52% of their squared length, with each direction of k weighted by its splitting squared. Rashba's pattern makes up 100% of the spins' squared length, with the same weights."]}, "run_times": {"this_property": ["r²SCAN single point, 2 runs (12 atoms): 11 s (3×3×3 k-mesh) and 29 s (5×5×5 k-mesh) on 4 vCPUs (AMD EPYC).", "r²SCAN single point with band energies (12 atoms, 3×3×3 k-mesh, bands at 72 k-points): 20 s on 16 vCPUs (AMD EPYC).", "r²SCAN single point with band energies, 2 runs (12 atoms, 3×3×3 k-mesh): 13 s (bands at 8 k-points) and 20 s (bands at 27 k-points) on 4 vCPUs (AMD EPYC).", "r²SCAN+SOC single point with band energies (12 atoms, 3×3×3 k-mesh, with a search for the band edges over many further k-points): 59 s on 16 vCPUs (AMD EPYC).", "Together these used 26 vCPU-minutes."]}}